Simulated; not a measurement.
{"formula": "Sr2Mn2O4Se", "space_group": "Pnma", "property": "lattice thermal conductivity", "of": {"temperature_K": 300}, "method": {"name": "the phonons' Boltzmann equation with three-phonon, four-phonon and isotope scattering but none by spins, and wave-like tunnelling between branches, on forces from r²SCAN", "program": "The DFT code, phono3py 4.13 and FourPhonon 1.3, with our own scripts for the force constants", "known_error": "In our test of r²SCAN near 300 K on 44 crystals that are bonded in three dimensions, it lay typically 13% above single crystals' measured values and 50% above polycrystals', and one in ten was off by a factor of 2. None of those was a metal or a magnet, or held hydrogen."}, "notes": ["The crystal is taken as perfectly ordered, and any mixing of its elements on one kind of site, as in a solid solution, would usually lower the conductivity, and greatly if their masses differ widely.", "The conductivity is a mean over directions, for the perfect lattice as it is at 0 K, whether or not that survives to this temperature.", "The force constants were fitted to the forces in 40 randomly displaced supercells, with Born charges found by perturbation theory with PBEsol+U, on the crystal as relaxed in that, with a U of 3.9 eV on Mn.", "The forces are those of the antiferromagnetic state that was calculated, at 0 K. Heat that the spins carry is left out, and so is their scattering of phonons. That scattering would lower the lattice's part, above all where the spins are disordered. In our test at 300 K, MnF₂, MnO and MnTe, and NiO and Fe₂O₃ with a U, came out at 0.7 to 1.4 times their measured conductivities, but Cr₂O₃ at 3.4 times.", "The strongest bonds set the cubic forces' share, which says little of a loosely held atom.", "The carriers' medians are weighted by the heat that each mode carries, and that of the free path needn't be the product of the other two. These medians follow whichever modes still carry the heat, so more scattering can raise them.", "Branches are counted from the lowest at each wavevector.", "The phonons' mesh has 175 wavevectors, and a listed mode's share of the heat is that of all its equivalent wavevectors together. The modes nearest Γ also stand for the longer waves that the mesh misses, so their shares, and those of the lowest frequencies, depend on the mesh.", "Tunnelling between branches is in the conductivity, and is left out of the shares of the heat and of the medians.", "The grains' walls are taken to scatter every phonon. The values by axis within one grain have the bulk crystal's tunnelling.", "An element's sites are numbered in the order in which the structure lists them.", "The heat capacity and the diffusivity too are the vibrations' alone.", "Wavevectors q are in the reciprocal axes of the conventional cell.", "The remaining notes are on the crystal's structure and ground state.", "r²SCAN can choose the wrong magnetic order, or give one to a crystal that really has none."], "caution": "The crystal's structure or ground state is in some doubt; see the notes after the results.", "structure": {"cell": {"a": 9.435, "b": 10.341, "c": 6.287}, "sites": [["Sr", "8d", 0.13, 0.0495, 0.2309], ["Mn", "4c", 0.1168, 0.25, 0.7196], ["Mn", "4c", 0.3786, 0.25, 0.5359], ["O", "8d", 0.0235, 0.1286, 0.8943], ["O", "8d", 0.2304, 0.1267, 0.5733], ["Se", "4c", 0.3888, 0.25, 0.1013]], "relaxed_in": "r²SCAN", "starting_structure": "a calculated one from the Materials Project"}, "values": {"conductivity_W_per_m_K": 3.1, "conductivity_by_axis_W_per_m_K": {"a": 3.9, "b": 3.2, "c": 2.4}, "isotopically_pure_conductivity_W_per_m_K": 3.2, "conductivity_in_100_nm_grains_W_per_m_K": 2.3, "conductivity_by_axis_within_one_100_nm_grain_W_per_m_K": {"a": 2.9, "b": 2.3, "c": 1.7}, "frequency_below_which_heat_is_carried_in_100_nm_grains_cm-1": {"50%": 61, "90%": 426}, "percent_of_heat_by_the_lowest_three_branches_in_100_nm_grains": 47, "lattice_thermal_diffusivity_mm2_per_s": 1.6, "isochoric_heat_capacity_MJ_per_m3_K": 2.0, "heat_carriers": {"median_free_path_nm": 27, "median_speed_km_per_s": 2.3, "median_lifetime_ps": 11, "percent_of_heat_capacity_that_carries_half_the_heat": 0.99}, "frequency_below_which_heat_is_carried_cm-1": {"50%": 45, "90%": 246}, "percent_of_heat_by_frequency_cm-1": {"0 to 100": 78, "100 to 200": 8, "200 to 300": 5, "300 to 400": 1, "400 to 500": 3, "500 to 600": 4, "over 600": 1}, "percent_of_heat_by_branch": {"1": 19, "2": 24, "3": 17, "4": 2, "5": 3, "6": 2, "7 to 108": 33}, "modes_that_carry_the_most_heat": [{"branch": 3, "at": "q = (1/5, 0, 0)", "equivalent_wavevectors": 2, "frequency_cm-1": 36, "speed_km_per_s": 4.9, "lifetime_ps": 38, "percent_of_heat": 4.6}, {"branch": 2, "at": "q = (1/5, 1/5, 0)", "equivalent_wavevectors": 4, "frequency_cm-1": 30, "speed_km_per_s": 3.1, "lifetime_ps": 50, "percent_of_heat": 4.0}, {"branch": 2, "at": "q = (1/5, 1/5, 1/7)", "equivalent_wavevectors": 8, "frequency_cm-1": 36, "speed_km_per_s": 3.2, "lifetime_ps": 22, "percent_of_heat": 3.4}, {"branch": 3, "at": "q = (0, 0, 1/7)", "equivalent_wavevectors": 2, "frequency_cm-1": 38, "speed_km_per_s": 4.7, "lifetime_ps": 25, "percent_of_heat": 3.0}, {"branch": 3, "at": "q = (0, 1/5, 0)", "equivalent_wavevectors": 2, "frequency_cm-1": 35, "speed_km_per_s": 5.0, "lifetime_ps": 21, "percent_of_heat": 2.3}, {"branch": 2, "at": "q = (1/5, 0, 0)", "equivalent_wavevectors": 2, "frequency_cm-1": 22, "speed_km_per_s": 3.0, "lifetime_ps": 50, "percent_of_heat": 2.3}, {"branch": 2, "at": "q = (0, 1/5, 1/7)", "equivalent_wavevectors": 4, "frequency_cm-1": 29, "speed_km_per_s": 2.9, "lifetime_ps": 27, "percent_of_heat": 2.0}, {"branch": 1, "at": "q = (0, 1/5, 0)", "equivalent_wavevectors": 2, "frequency_cm-1": 14, "speed_km_per_s": 2.1, "lifetime_ps": 98, "percent_of_heat": 2.0}], "heat_capacity_weighted_anharmonic_linewidth_percent_of_frequency": 1.6, "cubic_forces_at_classical_thermal_displacements_percent_of_harmonic": 17, "four_phonon_percent_of_heat_carrying_phonons_scattering": 7, "tunnelling_percent_of_conductivity": 9}, "ground_state": {"method": "r²SCAN", "program": "dft", "energy_above_hull_meV_per_atom": 0, "magnetic_order": "antiferromagnetic"}, "notes_on_the_results": {"notes": ["The conductivity would be 8% higher without four-phonon scattering, and unchanged in the relaxation-time approximation.", "Our own correction for the longest sound waves, which phono3py's mesh samples poorly, gives 14% of the conductivity.", "Tunnelling isn't calculated again for the mean values without four-phonon scattering, with one isotope of each element and in grains, but is held at 0.28 W/(m K).", "By the fitted force constants, the lowest optical mode at Γ is 52 cm⁻¹, with 46% of its kinetic energy on Sr, 32% on Mn (31% on Mn1) and 17% on Se; and the lowest mode of the waves that double the cell, at q = (0, 1/2, 0), is 35 cm⁻¹, moving the atoms mostly along c, with 40% of its kinetic energy on Sr, 25% on Mn (12% on Mn2 and 12% on Mn1), 22% on Se and 13% on O. Under 40 cm⁻¹ the fit can be off by tens of cm⁻¹, and can hide a weak instability.", "A separate calculation of its harmonic spectrum, by frozen waves, found no imaginary mode at its own wavevectors.", "The remaining notes are on the crystal's structure and ground state.", "Without a U, the gap in r²SCAN of a compound with moments on an open d shell can be several times too narrow."]}, "run_times": {"this_property": ["Drawing of randomly displaced supercells: 3 s on 4 vCPUs (AMD EPYC).", "r²SCAN single point, 44 runs (spin-polarised): from 59 s (108 atoms, 4 k-points) to 8.1 min (180 atoms, 9 k-points) on 16 vCPUs, summing to 1.7 h.", "PBEsol+U single point, 2 runs (36 atoms, 16 k-points, spin-polarised): 62 to 63 s each on 4 vCPUs (AMD EPYC).", "PBEsol+U single point (36 atoms, 60 k-points, spin-polarised): 54 s on 16 vCPUs (AMD EPYC).", "PBEsol+U search for the lowest filling of the orbitals (36 atoms, 8 k-points, spin-polarised, light settings): 47 s on 4 vCPUs (AMD EPYC).", "PBEsol+U relaxation (36 atoms, 16 k-points, spin-polarised, 5 steps): 35 s on 16 vCPUs (AMD EPYC).", "PBEsol+U single point with band energies, 2 runs (36 atoms, 60 k-points, spin-polarised): 77 s (bands at 19 k-points) and 2.2 min (bands at 55 k-points) on 16 vCPUs (AMD EPYC).", "PBEsol+U DFPT permittivity and Born charges with their ground state (36 atoms, 24 k-points, 96-point k-mesh for the field's response in a reduced basis, spin-polarised): 15 min on 16 vCPUs (AMD EPYC).", "phono3py and FourPhonon, phonon Boltzmann transport with three-phonon scattering and randomly sampled four-phonon processes, after a fit of force constants to given forces (36 atoms, 175 three-phonon q-points): 7.2 min on 16 vCPUs (Intel Xeon).", "Together these used 35 vCPU-hours."]}}